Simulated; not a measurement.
{"formula": "EuAu5Ga", "space_group": "I-4m2", "property": "magnetic ground state among collinear orders", "method": {"name": "r²SCAN", "program": "dft", "known_error": "On compounds whose moments are Eu's in our tests, it told rightly whether a magnet has a net moment or is an antiferromagnet in 40 of 65, gave a net moment to 25 of the 51 antiferromagnets, and gave moments to all 6 that have no magnetic order. Its competing phases and elements may have used any of our builds. Put on one zero, their energies agreed within 0.13 meV per atom in nine of ten, but about one magnetic run in fifty ended in another state."}, "notes": ["The moments are spins alone, and a site's is that within a sphere whose radius is about 0.4 of its atom's shortest bond.", "The values with spin–orbit coupling rest on a further run, with no atom moved and the spins started along c. All the others leave it out.", "The polarisation is averaged over about 0.1 eV.", "Eu's filled 4f levels lie too high, and can add states of one spin at the Fermi level, so the polarisation may be far too large.", "r²SCAN puts Eu's filled 4f levels too high, which narrows the gap of a compound of divalent Eu or closes it, and its volume can be 5% too small.", "r²SCAN can choose the wrong magnetic order in a metal."], "caution": "Some of these results are doubtful; see the notes after them.", "values": {"magnetic_order": "ferromagnetic", "kind_of_order_is_decided_in_this_method": false, "net_moment_μB_per_formula_unit": 6.96, "magnetisation_T": 0.59, "site_moments_μB": {"Eu": 6.76}, "spin_polarisation_at_fermi_level_percent": 25, "with_spin_orbit": {"sizes_of_spin_moments_μB": {"Eu": 6.71}, "net_spin_moment_μB_per_formula_unit": 6.93}, "without_it_on_the_same_k_points": {"sizes_of_spin_moments_μB": {"Eu": 6.77}, "net_spin_moment_μB_per_formula_unit": 6.99}, "list_of_orders": [{"order": "spins opposed in all of the Eu–Eu pairs at 5.30 Å, half at 5.72 Å and none at 7.18 Å", "energy_meV_per_magnetic_atom": 0.0}, {"order": "parallel spins", "energy_meV_per_magnetic_atom": 0}, {"order": "spins opposed in all of the Eu–Eu pairs at 5.30 Å, half at 5.72 Å and half at 7.18 Å", "energy_meV_per_magnetic_atom": 0.6}, {"order": "spins opposed in all of the Eu–Eu pairs at 5.30 Å, half at 5.72 Å and all at 7.18 Å", "energy_meV_per_magnetic_atom": 1.0}]}, "structure": {"cell": {"a": 7.176, "c": 5.302}, "sites": [["Eu", "2a", 0, 0, 0], ["Au", "2c", 0, 0.5, 0.25], ["Au", "8g", 0.3051, 0.3051, 0], ["Ga", "2d", 0, 0.5, 0.75]], "relaxed_in": "r²SCAN", "starting_structure": "a calculated one, made by putting other elements into a structure from the Materials Project or the Crystallography Open Database and relaxing it with the learned potential PET-OMat"}, "ground_state": {"method": "r²SCAN", "program": "dft", "energy_above_hull_meV_per_atom": 5}, "notes_on_the_results": {"notes": ["By their coarse meshes of k-points, the list's energies can be several meV off.", "The magnetic order is undecided, since the lowest states are too close to rank with confidence. One of them has opposed spins and no net moment, and the values are for another.", "This is the lowest state found from seven collinear starts. The list's distances and energies, per Eu, are from rougher runs with fewer k-points, on the structure relaxed from parallel spins. With the full k-points, and relaxed only where that promised a gain, the best other state (spins opposed in all of the pairs at 5.30 Å, half at 5.72 Å and half at 7.18 Å) lies 2.6 meV per Eu higher. The list leaves out further states, from +1.0 up.", "Spin–orbit coupling takes the ground state's density of states at the Fermi level from 0.41 to 0.62 per eV per atom. So large a change may come from a sharp peak, and is then unreliable."]}}